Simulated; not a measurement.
{"formula": "Re6Se7I4", "space_group": "R3c", "property": "point defect", "of": {"defect": "Br on I's site", "site": ["I", "6a", 0, 0, 0.1397]}, "method": {"name": "r²SCAN+rVV10 supercell at one k-point, searched from several starting structures in PBEsol, corrected for its size, and set against HSE06's band edges", "program": "VASP 6.6.1, with our DFT code for the band edges and the permittivity, and pydefect 0.10.1 for the correction"}, "notes": ["Charges from +2 to −2 were calculated, in a supercell of 68 atoms whose images lie 10.3 Å apart. There, at one mean-value k-point, away from Γ, VASP relaxed 16 defect structures with PBEsol, and then, with r²SCAN+rVV10, the best at each charge that the defect held. A relaxation stops, often at its first step in the second functional, once it is predicted to gain under 4 meV more in the first or 8 meV in the second, and that gain is counted. One that runs out of steps may have up to 50 meV left. The size correction (after Kumagai and Oba) uses a static permittivity of 6.3 to 7.3 by axis. Of two sites it is on the one that is lowest at a charge of 0, by 0.07 eV in PBEsol. Its other charges were started only there, and on another site its levels may differ.", "An electron that might trap itself beside it wasn't sought. Only the nearest neighbours are listed, so longer bonds may be left out. HSE06 often makes so wide a gap too narrow, by a few tenths of an eV or, in the widest, by over 2 eV, so levels may lie further from one edge or both than is given, and one just inside the true gap may be missed. The edges' error also passes into the formation energies of charged states, and of those with a shallow or localised carrier.", "The remaining notes are on the crystal's structure and ground state.", "The gap in r²SCAN+rVV10 is typically 20 to 30% too narrow, by our tests.", "With spin–orbit coupling a gap in r²SCAN+rVV10 is usually too narrow, so it needn't be nearer the real one than the gap without."], "caution": "Some of these results are doubtful; see the notes after them.", "structure": {"cell": {"a": 10.274, "c": 31.978}, "sites": [["Re", "18b", 0.0175, 0.1544, 0], ["Re", "18b", 0.1561, 0.018, 0.5668], ["Se", "6a", 0, 0, 0.4367], ["Se", "18b", 0.0352, 0.3001, 0.0648], ["Se", "18b", 0.0686, 0.3686, 0.169], ["I", "6a", 0, 0, 0.1397], ["I", "18b", 0.0684, 0.3992, 0.9493]], "relaxed_in": "r²SCAN+rVV10", "starting_structure": "a guess, made by putting other elements into another crystal's structure, and relaxing or resizing it with learned potentials"}, "values": {"host_band_gap_eV": 2.49, "stable_charges": [0], "transition_levels": [], "formation_energy_with_fermi_level_at_valence_band_top_eV": {"0": 0.29}, "formation_energy_with_fermi_level_in_mid_gap_eV": 0.29, "growth_for_these_energies": {"chemical_potentials_from_elements_at_0_K_eV": {"Br": -1.08, "I": -0.39}, "in_equilibrium_with": ["Br₂ gas at 1000 K and 1 bar", "elemental Re", "solid Re₃Se₄I from OQMD"]}}, "ground_state": {"method": "r²SCAN+rVV10", "program": "our DFT code", "energy_above_hull_meV_per_atom": 0, "magnetic_order": "none"}, "notes_on_the_results": {"notes": ["Aligned by the mean electrostatic potential, HSE06's valence-band top lies 0.29 eV below r²SCAN+rVV10's, and its conduction-band bottom 0.29 eV above r²SCAN+rVV10's, whose gap is 1.91 eV with the supercell's settings. These values leave out spin–orbit coupling, which narrows the ground state's gap by 0.29 eV. Unless it is said below, a deep level stays put while those edges move, so its depth changes by that edge's shift.", "The defect is neutral at every Fermi level, with no level in the gap.", "At a charge of 0, it has 3 Re at 2.64 Å, where I had 3 Re at 2.78 Å.", "By these energies the crystal can't form from I₂ at 1000 K and 1 bar (−1.06 eV for I), so the growth that needs the least of that gas is taken, whether or not it is the best.", "The remaining notes are on the crystal's structure and ground state.", "The ground state's band edges weren't searched for again with spin–orbit coupling, so its gap with that may be too wide."], "on_the_method": {"known_error": "This sort of defect wasn't checked systematically, but donors' levels deeper than 0.1 eV were 0.4 eV from measured ones on average, and anion vacancies' 0.6 eV; formation energies were 0.5 eV off for Schottky and Frenkel pairs, nearly all in halides, and a like calculation of neutral oxygen vacancies was 0.8 eV off."}}, "run_times": {"this_property": ["Our DFT code, r²SCAN single point (34 atoms, 16 k-points): 32 s on 4 vCPUs (Intel Xeon).", "Our DFT code, r²SCAN single point (34 atoms, 50 k-points): 42 s on 16 vCPUs (Intel Xeon).", "Our DFT code, r²SCAN single point with band energies, 3 runs (34 atoms): from 26 s (16 k-points, bands at 19 k-points) to 31 s (16 k-points, bands at 14 k-points) on 16 vCPUs, summing to 84 s.", "Our DFT code, HSE06 single point with band energies (34 atoms, 2×2×2 k-mesh, bands at 1 k-point): 7.7 min on 32 vCPUs (Intel Xeon).", "Our DFT code, r²SCAN DFPT Γ-point phonons, permittivity and Born charges with their ground state (34 atoms, 16 k-points, further k-points of its own for the field's response): 8.0 min on 16 vCPUs (Intel Xeon).", "pydefect, finite-size charge corrections, 12 runs: 2 to 5 s each on 4 vCPUs, summing to 46 s.", "Its runs, timed or not, include those on the perfect crystal, and any on an element, but not those behind its hull of competing phases."]}}